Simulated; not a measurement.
{"material": "amorphous SiO₂/largely crystalline HfO₂ with an oxide layer of 75% Zr and 25% Lu", "family": "dipole layers between amorphous silica and largely crystalline hafnia", "design": {"dopant": "Zr", "codopant": "Lu", "share": 25}, "added_cations_1e14_per_cm2": {"Lu": 1.81, "Zr": 5.44}, "method": "Learned potentials made this structure. NEP89 quenched the two films, and PET-MAD relaxed them, and then, with every mass set to 25 u, melted the middle of the stack at 5000 K, held it at 3200 K for 4.5 ps, cooled it to 1400 K in 9 ps and then to 100 K, and relaxed it. r²SCAN at 500 eV (PAW, Γ point, dipole correction) then relaxed it for up to 12 steps, towards 0.12 eV/Å. Atoms tagged 0 stayed where the potentials put them, and those tagged 2 moved as one body. The undoped stacks' and crystalline oxides' values were calculated beforehand in the DFT code, with the same PAW files. A threshold shift is the vacuum step of a blank, which is the same stack with a layer of HfO₂, less this stack's.", "check_against_measurements": "This method missed its check: for six elements, differences between mean shifts were 0.32 V off, where 0.25 was allowed and predicting no change gives 0.44. That supports a large change's direction, and not its size. The other quantities are unchecked. No measured shift was compared for Lu. No measured shift was compared for Zr.", "limits": "There is no silicon channel, gate metal or fixed charge, and the layer was put at the interface by hand. The potentials have no explicit long-range electrostatics. PET-MAD's energies favour large dipoles more than r²SCAN's do, so it probably exaggerates differences between layers. The slab's free faces can set its gap. The melt's height is fixed by an assumed volume for each oxide, which the added thickness mostly repeats.", "note": "This is one small glass. Its step scatters from glass to glass by 0.6 to 1.2 V, depending on the layer, so only the mean of many is a prediction. A state's shares are as the DFT code divides it among the atoms, and another division would give other shares.", "zero_of_the_shifts": "The blank only adds HfO₂ to HfO₂, which should shift nothing, yet its vacuum step lies 0.26 ± 0.05 V from that of the stack with no layer, for an unknown cause. So the zero of these shifts is unsure by about that much, and those from the blank were mostly more negative than the measured ones. This layer's mean shift is negative from the blank and positive from the stack with no layer, so the calculation doesn't show which way it moves a threshold.", "threshold_shift_of_all_cells_V": {"mean": -0.093, "standard_error": 0.061, "cells": 127, "mean_from_the_stack_with_no_layer": 0.165}, "r2SCAN": {"vacuum_step_hafnia_less_silica_eV": -2.353, "slab_gap_eV": 3.884, "highest_filled_state_shares": {"Si": 0.03, "O": 0.81, "Hf": 0.0, "Lu": 0.15, "Zr": 0.0}, "lowest_empty_state_shares": {"Si": 0.0, "O": 0.4, "Hf": 0.6, "Lu": 0.0, "Zr": 0.0}, "threshold_shift_V": 0.747, "largest_force_left_eV_per_angstrom": 0.096, "dopants": {"Lu": {"effective_coordination_number": 5.35, "oxygen_bond_angstrom": 2.198, "share_of_its_oxygens_on_Si": 0.3, "share_of_its_oxygens_on_Hf": 0.3}, "Zr": {"effective_coordination_number": 5.46, "oxygen_bond_angstrom": 2.098, "share_of_its_oxygens_on_Si": 0.46, "share_of_its_oxygens_on_Hf": 0.54}}, "Si_O_Si_bridges": 39, "oxygens_on_one_Si": 18, "O_O_bonds": 0}, "structure_from_the_learned_potentials": {"cell_angstrom": [10.5, 10.5, 30.0], "elements": "Si Si O O Si O O Si O Si Si Si O O O O Si Si O O O O Si O O O O O Si O Si O O O O O Si O Si O Si O O O O O O O O O Si O Si Si Si Si O Si O O O O O Si Si O O O O O O Si O Hf O Hf O O O O O O O O O Hf O Hf Hf O O O O O O Hf Hf O Hf Hf O O O O O O Hf Hf O Hf Hf Hf O O Hf O Hf O O Hf O Hf O O Hf Hf O Hf O O O O O O Hf O O O O Hf O Hf O O O O Lu O Zr Zr O O O Zr O Zr Zr Lu O O Zr O O O O O O", "tags": "01100001000110100010110101011010010101101011100000010111000111101101010122212111112121121221121211112112222111212221222222221211222111221122111111111111111111111111111", "positions_angstrom": [[4.136, 7.156, 6.683], [5.253, 2.228, 17.108], [7.532, 2.061, 11.14], [8.192, 3.64, 9.002], [0.783, 10.255, 6.335], [3.46, 0.611, 9.367], [5.888, 6.121, 8.902], [4.02, 6.366, 11.981], [10.328, 5.417, 8.28], [1.398, 2.364, 6.829], [1.23, 7.497, 6.254], [4.2, 7.299, 17.83], [8.274, 7.223, 12.157], [1.045, 3.868, 6.405], [2.549, 2.848, 10.293], [9.166, 0.664, 9.2], [3.33, 0.616, 7.76], [4.938, 7.411, 9.299], [4.995, 6.334, 13.193], [4.761, 0.127, 7.221], [1.793, 2.642, 13.979], [4.267, 1.488, 16.035], [5.347, 4.935, 7.88], [8.797, 9.671, 11.564], [4.253, 4.158, 8.789], [2.545, 6.819, 12.486], [7.31, 9.97, 7.436], [1.154, 6.275, 10.311], [9.224, 8.15, 11.254], [4.71, 5.647, 6.564], [8.499, 3.245, 10.538], [0.608, 2.029, 8.21], [0.932, 1.259, 5.7], [1.072, 0.606, 10.3], [3.703, 7.352, 8.242], [5.027, 2.616, 10.943], [5.804, 9.42, 7.505], [2.884, 0.942, 12.066], [7.87, 4.216, 13.123], [8.168, 1.87, 7.055], [10.466, 1.508, 9.587], [9.794, 10.191, 6.932], [7.621, 8.605, 19.07], [0.274, 5.525, 12.901], [3.831, 4.921, 11.278], [0.265, 6.257, 5.811], [1.03, 7.616, 7.884], [5.348, 8.243, 6.436], [2.071, 10.156, 7.354], [5.714, 8.797, 9.008], [7.937, 3.423, 7.428], [10.025, 2.707, 10.566], [8.584, 0.428, 7.679], [2.543, 1.238, 10.524], [3.948, 3.672, 10.311], [1.085, 6.533, 11.92], [6.418, 3.913, 7.251], [10.377, 4.962, 6.718], [2.784, 7.264, 5.826], [4.47, 7.409, 10.816], [0.169, 7.905, 12.106], [8.332, 4.474, 11.563], [6.417, 3.506, 13.046], [0.256, 6.779, 9.049], [1.835, 1.132, 13.291], [7.738, 5.547, 14.01], [2.973, 2.084, 7.13], [9.549, 7.683, 9.714], [0.846, 8.879, 5.484], [9.01, 3.284, 13.844], [8.918, 4.305, 6.473], [6.169, 2.25, 12.037], [3.6, 0.339, 24.452], [10.22, 7.337, 22.988], [6.086, 2.087, 22.688], [6.178, 4.292, 19.048], [6.084, 5.586, 22.695], [4.714, 7.375, 20.98], [1.994, 5.173, 19.325], [7.376, 3.967, 20.733], [4.719, 6.022, 18.803], [2.104, 2.407, 19.22], [0.835, 9.085, 22.696], [10.052, 2.279, 18.78], [0.832, 5.588, 22.701], [8.839, 5.41, 20.392], [1.814, 0.255, 17.417], [2.307, 2.088, 24.08], [9.018, 5.893, 16.996], [8.848, 3.836, 24.457], [8.809, 2.092, 22.492], [2.174, 7.418, 20.547], [7.56, 0.399, 20.286], [3.562, 2.094, 22.496], [4.975, 1.461, 18.592], [10.22, 3.837, 22.985], [3.703, 1.821, 20.236], [7.491, 2.68, 18.598], [0.747, 0.554, 19.005], [8.57, 2.199, 20.32], [6.085, 9.086, 22.693], [10.011, 0.542, 20.837], [9.982, 3.836, 20.854], [3.56, 9.085, 22.499], [3.598, 3.836, 24.454], [8.806, 5.586, 22.5], [2.306, 5.586, 24.085], [3.422, 8.978, 20.48], [10.298, 5.711, 15.388], [9.007, 9.24, 20.324], [2.306, 9.085, 24.083], [0.896, 7.191, 18.873], [8.849, 0.339, 24.447], [8.847, 7.337, 24.458], [7.555, 9.085, 24.081], [9.709, 7.258, 20.774], [10.223, 0.337, 22.98], [6.407, 3.836, 24.506], [3.557, 5.586, 22.498], [7.557, 2.088, 24.077], [3.597, 7.336, 24.453], [4.973, 0.337, 22.982], [6.41, 0.339, 24.506], [1.157, 3.835, 24.512], [3.508, 5.762, 20.425], [7.555, 5.585, 24.083], [6.647, 2.098, 16.259], [2.148, 1.507, 15.995], [1.16, 0.338, 24.506], [1.157, 7.339, 24.516], [6.407, 7.337, 24.509], [9.325, 0.15, 17.83], [4.84, 0.142, 20.803], [2.368, 0.2, 20.308], [4.969, 3.836, 22.981], [8.809, 9.083, 22.498], [4.554, 3.836, 20.572], [9.977, 7.612, 17.439], [0.835, 2.089, 22.693], [4.97, 7.335, 22.982], [9.444, 3.848, 16.771], [0.893, 3.796, 18.349], [7.619, 5.609, 18.657], [10.166, 5.468, 18.75], [6.543, 10.125, 17.055], [7.947, 7.115, 15.873], [8.499, 9.107, 16.516], [4.914, 7.216, 16.448], [6.074, 0.385, 14.972], [9.153, 10.434, 13.377], [5.054, 3.761, 17.486], [0.347, 9.092, 19.407], [9.547, 8.837, 14.476], [0.185, 3.716, 14.875], [6.435, 9.076, 14.503], [6.197, 10.036, 18.971], [9.382, 6.854, 13.859], [6.06, 7.033, 14.749], [1.716, 3.542, 16.58], [2.336, 0.217, 14.512], [8.714, 1.876, 16.878], [5.99, 0.992, 13.028], [8.182, 0.541, 15.122], [10.499, 1.786, 15.755], [2.571, 7.363, 17.823], [4.533, 8.721, 18.727], [0.311, 0.765, 12.908]]}, "structure_after_r2SCAN": {"cell_angstrom": [10.5, 10.5, 30.0], "elements": "Si Si O O Si O O Si O Si Si Si O O O O Si Si O O O O Si O O O O O Si O Si O O O O O Si O Si O Si O O O O O O O O O Si O Si Si Si Si O Si O O O O O Si Si O O O O O O Si O Hf O Hf O O O O O O O O O Hf O Hf Hf O O O O O O Hf Hf O Hf Hf O O O O O O Hf Hf O Hf Hf Hf O O Hf O Hf O O Hf O Hf O O Hf Hf O Hf O O O O O O Hf O O O O Hf O Hf O O O O Lu O Zr Zr O O O Zr O Zr Zr Lu O O Zr O O O O O O", "tags": "01100001000110100010110101011010010101101011100000010111000111101101010122212111112121121221121211112112222111212221222222221211222111221122111111111111111111111111111", "positions_angstrom": [[4.136, 7.156, 6.683], [5.479, 2.504, 17.068], [7.598, 2.142, 11.196], [8.192, 3.64, 9.002], [0.783, 10.255, 6.335], [3.46, 0.611, 9.367], [5.888, 6.121, 8.902], [4.065, 6.398, 12.003], [10.328, 5.417, 8.28], [1.398, 2.364, 6.829], [1.23, 7.497, 6.254], [4.434, 7.574, 17.764], [8.312, 7.39, 12.214], [1.045, 3.868, 6.405], [2.577, 2.873, 10.296], [9.166, 0.664, 9.2], [3.33, 0.616, 7.76], [4.938, 7.411, 9.299], [5.045, 6.403, 13.22], [4.761, 0.127, 7.221], [1.934, 2.818, 13.927], [4.472, 1.764, 16.019], [5.347, 4.935, 7.88], [8.956, 9.785, 11.534], [4.253, 4.158, 8.789], [2.584, 6.865, 12.483], [7.31, 9.97, 7.436], [1.172, 6.276, 10.303], [9.281, 8.238, 11.25], [4.71, 5.647, 6.564], [8.552, 3.303, 10.535], [0.608, 2.029, 8.21], [0.932, 1.259, 5.7], [1.083, 0.623, 10.315], [3.703, 7.352, 8.242], [5.091, 2.714, 10.96], [5.804, 9.42, 7.505], [2.959, 1.003, 12.049], [7.994, 4.332, 13.11], [8.168, 1.87, 7.055], [10.47, 1.505, 9.584], [9.794, 10.191, 6.932], [7.818, 8.826, 19.115], [0.332, 5.562, 12.916], [3.839, 4.955, 11.304], [0.265, 6.257, 5.811], [1.03, 7.616, 7.884], [5.348, 8.243, 6.436], [2.071, 10.156, 7.354], [5.714, 8.797, 9.008], [7.937, 3.423, 7.428], [10.059, 2.726, 10.555], [8.584, 0.428, 7.679], [2.555, 1.263, 10.515], [3.966, 3.712, 10.324], [1.14, 6.548, 11.902], [6.418, 3.913, 7.251], [10.377, 4.962, 6.718], [2.784, 7.264, 5.826], [4.51, 7.424, 10.826], [0.228, 7.925, 12.092], [8.428, 4.566, 11.537], [6.525, 3.648, 13.048], [0.256, 6.779, 9.049], [1.964, 1.281, 13.293], [7.896, 5.665, 14.006], [2.973, 2.084, 7.13], [9.569, 7.697, 9.73], [0.846, 8.879, 5.484], [9.137, 3.403, 13.835], [8.918, 4.305, 6.473], [6.227, 2.382, 12.063], [3.881, 0.595, 24.402], [10.501, 7.592, 22.938], [6.367, 2.343, 22.638], [6.43, 4.513, 19.033], [6.364, 5.842, 22.646], [4.98, 7.637, 20.932], [2.23, 5.452, 19.283], [7.655, 4.207, 20.717], [4.937, 6.299, 18.74], [2.347, 2.695, 19.243], [1.115, 9.341, 22.646], [10.288, 2.53, 18.729], [1.113, 5.843, 22.652], [9.103, 5.657, 20.345], [2.098, 0.549, 17.415], [2.588, 2.344, 24.03], [9.208, 6.108, 16.968], [9.129, 4.092, 24.407], [9.09, 2.348, 22.443], [2.438, 7.674, 20.493], [7.83, 0.645, 20.268], [3.843, 2.35, 22.446], [5.206, 1.748, 18.557], [10.5, 4.093, 22.935], [3.955, 2.076, 20.201], [7.716, 2.901, 18.591], [1.001, 0.807, 18.975], [8.83, 2.437, 20.281], [6.365, 9.342, 22.643], [10.281, 0.797, 20.797], [10.268, 4.095, 20.801], [3.841, 9.341, 22.45], [3.879, 4.092, 24.405], [9.087, 5.842, 22.45], [2.587, 5.841, 24.035], [3.672, 9.23, 20.429], [10.492, 5.937, 15.373], [9.272, 9.489, 20.256], [2.586, 9.341, 24.034], [1.138, 7.437, 18.81], [9.129, 0.595, 24.397], [9.128, 7.592, 24.408], [7.836, 9.341, 24.031], [9.976, 7.506, 20.721], [10.504, 0.593, 22.93], [6.688, 4.091, 24.456], [3.838, 5.842, 22.448], [7.838, 2.344, 24.027], [3.878, 7.592, 24.403], [5.253, 0.593, 22.932], [6.69, 0.594, 24.456], [1.438, 4.091, 24.462], [3.765, 6.028, 20.368], [7.836, 5.841, 24.033], [6.867, 2.316, 16.234], [2.353, 1.77, 15.955], [1.44, 0.594, 24.456], [1.438, 7.595, 24.466], [6.688, 7.593, 24.459], [9.534, 0.355, 17.848], [5.109, 0.394, 20.757], [2.634, 0.462, 20.273], [5.25, 4.092, 22.931], [9.09, 9.339, 22.448], [4.826, 4.1, 20.542], [10.159, 7.844, 17.427], [1.116, 2.344, 22.643], [5.25, 7.59, 22.932], [9.567, 4.068, 16.691], [1.145, 4.043, 18.341], [7.847, 5.848, 18.644], [10.397, 5.693, 18.686], [6.772, 10.342, 17.048], [8.14, 7.307, 15.815], [8.71, 9.316, 16.455], [5.143, 7.509, 16.374], [6.248, 0.586, 15.0], [9.259, 10.595, 13.334], [5.336, 4.046, 17.434], [0.634, 9.34, 19.366], [9.715, 9.011, 14.43], [0.325, 3.932, 14.808], [6.692, 9.295, 14.477], [6.447, 10.29, 18.962], [9.514, 7.018, 13.859], [6.246, 7.244, 14.638], [1.892, 3.789, 16.544], [2.509, 0.418, 14.532], [8.935, 2.088, 16.845], [6.024, 1.152, 13.077], [8.373, 0.749, 15.103], [10.704, 2.005, 15.752], [2.8, 7.639, 17.756], [4.768, 8.984, 18.672], [0.432, 0.917, 12.946]]}, "run_times": ["melt and quench of 2 cells with the learned potential PET-MAD, 64 runs (167 atoms): 2,313 to 8,141 s each on 4 vCPUs (AMD EPYC, Intel Xeon).", "r²SCAN relaxation, 128 runs (167 atoms): 123 to 738 s each on 16 vCPUs (AMD EPYC, Intel Xeon).", "HSE06 single point, 4 runs (167 atoms): 659 to 696 s each on 16 vCPUs (AMD EPYC)."]}